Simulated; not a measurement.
{"formula": "BaAuSeF", "space_group": "Cmme", "property": "lattice thermal conductivity", "of": {"temperature_K": 600}, "method": {"name": "the phonons' Boltzmann equation with three-phonon, four-phonon and isotope scattering, and wave-like tunnelling between branches, on forces from r²SCAN", "program": "The DFT code, phono3py 4.13 and FourPhonon 1.3, with our own scripts for the force constants", "known_error": "In our tests near 300 K, some in PBEsol, crystals that were too anharmonic for this method or had imaginary modes came out at 0.3 to 4 times the measured value."}, "notes": ["The crystal is taken as perfectly ordered, and any mixing of its elements on one kind of site, as in a solid solution, would usually lower the conductivity, and greatly if their masses differ widely.", "Wavevectors q are in the reciprocal axes of the conventional cell.", "The values leave out spin–orbit coupling.", "The remaining notes are on the crystal's structure and ground state.", "In our tests on compounds of Rh, Ir, Pd, Pt or Au with oxygen or a halogen, the gap in r²SCAN was typically 30 to 50% narrower than HSE06's, which may itself be too wide.", "With spin–orbit coupling a gap in r²SCAN is usually too narrow, so it needn't be nearer the real one than the gap without."], "caution": "Some of these results are doubtful; see the notes after them.", "values": {"conductivity_W_per_m_K": null}, "structure": {"cell": {"a": 6.34, "b": 6.42, "c": 9.298}, "sites": [["Ba", "4g", 0, 0.25, 0.3456], ["Au", "4c", 0, 0, 0], ["Se", "4g", 0, 0.25, 0.7991], ["F", "4b", 0.25, 0, 0.5]], "relaxed_in": "r²SCAN", "starting_structure": "a guess, made by putting other elements into another crystal's structure, and relaxing or resizing it with learned potentials"}, "ground_state": {"method": "r²SCAN", "program": "dft", "energy_above_hull_meV_per_atom": 0, "magnetic_order": "none"}, "notes_on_the_results": {"notes": ["The conductivity isn't settled, since in displacements as large as thermal motion's at 600 K the cubic forces are 35.5% of the harmonic ones, and we trust force constants of the lattice at rest only up to 30%. The fitted force constants give no imaginary phonon.", "Its phonons' widths are on average 14.5% of their frequencies, where we trust this perturbation theory only up to 8%. Without four-phonon scattering, whose calculated rates are unsure once they are so high, the mean width would be 4.4%. The solution itself came to 0.67 W/(m K), as a mean over directions. That and the figures below may be far off, and count as no values. In our tests, crystals that were too anharmonic mostly came out at 0.4 to 0.9 times their measured conductivities, but CuI at 4 times. The force constants were fitted to the forces in 140 randomly displaced supercells, with Born charges found by perturbation theory with r²SCAN.", "By direction, the solution came to 0.74 W/(m K) along a, 0.76 along b and 0.51 along c.", "The heat capacity is 1.73 MJ/(m³ K). In displacements as large as classical thermal motion's, the cubic forces are 36% of the harmonic ones. The strongest bonds set that figure, which says little of a loosely held atom. Over all the modes, most of which carry little heat, the phonons' widths are on average 14.5% of their frequencies, and would be 4.4% without four-phonon scattering. Four-phonon collisions make 29% of the scattering of those that carry the heat.", "Half of the heat is carried by phonons below 28 cm⁻¹, and nine tenths below 121, in a spectrum that reaches 318 and whose widest gap runs from 143 to 171. Half is carried by free paths of over 6.9 nm, in modes that hold 0.97% of the heat capacity. Half is carried by phonons that are faster than 1.4 km/s, and half by those that live longer than 4.2 ps. These medians follow whichever modes still carry the heat, so more scattering can raise them.", "By frequency, in steps of 25 cm⁻¹ from zero, the shares of the heat are 46, 16, 17, 8, 4, 1, 0, 2 and 2%, with 4% above 225. By branch, counted from the lowest at each wavevector, the first 6 carry 25, 22, 13, 1, 1 and 5%, and the other 18 together 34%.", "These are the 8 modes with the largest shares of the heat on this mesh of 1,386 wavevectors, each with its number of equivalent wavevectors, its frequency, speed and lifetime, and their joint share: branch 2 at q = (1/11, 0, 0), ×2, 8 cm⁻¹, 1.7 km/s, 140 ps, 3.8%; branch 1 at q = (0, 1/9, 0), ×2, 10 cm⁻¹, 1.6 km/s, 98 ps, 3.4%; branch 3 at q = (0, 0, 1/7), ×2, 15 cm⁻¹, 2.9 km/s, 28 ps, 2.5%; branch 2 at q = (0, 1/9, 1/7), ×4, 12 cm⁻¹, 1.5 km/s, 40 ps, 1.9%; branch 1 at q = (1/11, 1/9, 1/7), ×8, 11 cm⁻¹, 1.3 km/s, 29 ps, 1.6%; branch 1 at q = (0, 0, 1/7), ×2, 7 cm⁻¹, 1.3 km/s, 77 ps, 1.5%; branch 2 at q = (1/11, 1/9, 1/7), ×8, 16 cm⁻¹, 1.6 km/s, 16 ps, 1.5%; branch 1 at q = (1/11, 0, 0), ×2, 6 cm⁻¹, 1.3 km/s, 90 ps, 1.5%. The modes nearest Γ also stand for the longer waves that the mesh misses, so their shares, and those of the lowest frequencies, depend on the mesh. The four-phonon rates are sampled at random, so the lifetime and share of a mode that is scattered mostly that way can be far off.", "It would be 71% higher without four-phonon scattering, the same with one isotope of each element, and the same by relaxation times, which treat every collision as resisting the flow. The rise without four-phonon scattering is more than those collisions' share suggests, partly since it rests on modes with little other scattering, which are sampled coarsely. Tunnelling between modes gives 22% of it, or 0.15 W/(m K), which is left out of the shares of the heat above. Our own correction for the longest sound waves, which phono3py's mesh samples poorly, gives 9% of the conductivity. In grains of 100 nm, whose walls scatter every phonon, it is 0.57 W/(m K), or 85% as much. That includes 0.15 W/(m K) of tunnelling, which was calculated again with the walls' scattering added to the modes' widths. Of the heat in those grains, tunnelling aside, half is carried below 38 cm⁻¹ and nine tenths below 187, and the lowest three branches carry 51%. With tunnelling, the conductivity within such a grain is 0.63 W/(m K) along a, 0.66 along b and 0.43 along c. Tunnelling isn't calculated again for the mean values without four-phonon scattering and with one isotope of each element, but is held at 0.15 W/(m K).", "By the fitted force constants, the lowest optical mode at Γ is 41 cm⁻¹, moving the atoms mostly along a, with 51% of its kinetic energy on Au and 41% on Ba; and the lowest mode of the waves that double the cell, at q = (0, 0, 1/2), is 23 cm⁻¹, moving the atoms mostly along a, with 66% of its kinetic energy on Ba and 26% on Se. Under 40 cm⁻¹ the fit can be off by tens of cm⁻¹, and can hide a weak instability. A mode can be low because its atoms are heavy, so these shares needn't show which atom is held most loosely.", "At 600 K its phonons are strongly damped. Heat then also shifts their frequencies, which is left out, and can change the value by a third or more.", "A separate calculation of its harmonic spectrum, by frozen waves, found no imaginary mode at its own wavevectors."]}, "run_times": {"this_property": ["Drawing of randomly displaced supercells: 1 s on 4 vCPUs (AMD EPYC).", "r²SCAN single point, 72 runs: from 8 s (32 atoms, 12 k-points) to 28 s (40 atoms, 3×3×3 k-mesh) on 16 vCPUs (AMD EPYC), summing to 14 min.", "r²SCAN single point, 72 runs: from 18 s (24 atoms, 12 k-points) to 31 s (40 atoms, 6 k-points) on 4 vCPUs (AMD EPYC), summing to 29 min.", "r²SCAN DFPT permittivity and Born charges with their ground state (8 atoms, 72 k-points, further k-points of its own for the field's response): 39 s on 16 vCPUs (AMD EPYC).", "phono3py and FourPhonon, phonon Boltzmann transport with three-phonon scattering and randomly sampled four-phonon processes, after a fit of force constants to given forces (8 atoms, 1,386 three-phonon q-points): 3.9 min on 16 vCPUs (AMD EPYC).", "Together these used 6.9 vCPU-hours."]}}